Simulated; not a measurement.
{"step": "SiH2I2* → SiHI2* + H*", "covered_by": "acac*, 5 in the cell, or 3.4 a nm²", "abbreviations": {"acac": "acetylacetonate, C5H7O2"}, "face": "CoSi₂(111)", "about": "Part of a network of reactions for the thermal atomic layer deposition of CoSi2 on itself. The slab was cut from the crystal at rev-vdW-DF2's lattice (a = 5.349 Å), and is 10.7 Å thick, with its lowest 50% of atoms held and Si outermost. In rev-vdW-DF2 it had the lowest surface energy of 18 endings of 9 low-index faces that aren't polar, each in its smallest cell, at chemical potentials midway between those of the film's equilibria with its two neighbouring solids. In rev-vdW-DF2's tests of this slab with Cl, CO and an adatom, a finer k-mesh than the energies' moved an energy of adsorption by up to 0.02 eV (1.6%), a wider cell (where the site was the same) by 0.01 eV (1.2%), and more held layers by 0.09 eV (7.5%), where the percentages are of those energies' mean size.", "method": "Plane-wave PAW DFT in our DFT code. rev-vdW-DF2 made the structures and vibrations, from starts that learned potentials proposed, and r²SCAN+rVV10, optB88-vdW and RPBE are single points on those structures. optB88-vdW is close kin to rev-vdW-DF2, so their agreement shows little. RPBE has no dispersion, so it binds large fragments too weakly, to the slab and to each other. A star marks what is adsorbed. Energies are electronic, with no zero-point energy unless they say so. PET-MAD ran with D3 dispersion. The slab is Co48Si96, with its lowest 72 atoms held, in a cell of 1.49 nm² by 32.5 Å, with a dipole correction. Its k-mesh is 2×2 shifted for structures and 3×3 shifted for energies, which are extrapolated from a Gaussian smearing of 0.2 eV. Each energy had a search for lower electronic states. rev-vdW-DF2's also tested for a magnet, and the other methods have spin only where it found one. In a bond or a structure the slab's atoms are marked (s) and the layer's (l), and z is from the slab's highest atom under the layer alone. Atoms count as bonded within 1.22 times the sum of their covalent radii plus 0.1 Å, and hollows of different stacking aren't told apart. Wavenumbers are with the slab held still, so by the reduced mass the stretch of a bond to one of its atoms is too low, by up to about half where that atom is much the lighter. The layer is held still too, so the stretch of a heavy atom's bond to one of its light atoms can be several times too low. The layer's copies are spectators, and whatever the equation names is added to them. Every structure has that same count, which stay whole on the slab but are arranged anew, and its energy is taken against the layer alone, as its own search arranged it, which needn't be the lowest way. What is added can squeeze the spectators into the rest of a small cell, which can cost more than on a wide face at this coverage. Only a metal atom that is added, bare or in a complex, may bond to spectators, and not if one of its ligands is their like. Any other bond to one counts as another species, and so as another step. Whether such a layer would form, or last at a process's temperature, isn't tested here. Each reactant and product is at its lowest found, in a cell of its own with the whole layer. But SiH2I2* was sought by landing the free molecule, so a lower form may lie behind a barrier. A path may pass through such a form, and the values still count from the given one.", "the_layer_alone_in_rev-vdW-DF2": {"copies_by_their_bonds": {"O to 1 Si (×2)": 5}}, "search": "The learned potential PET-MAD began 18 scans and 40 guesses with the bonds half made, tried tops in 112 further arrangements of the spectators, and refined the lowest. DFT tried 2 of its lowest paths, and a lower one may exist. Moves between sites, of the spectators too, are taken to be faster than the step.", "known_errors": ["Against 15 barriers of small molecules on Ru, Rh, Ir and NiAl, derived from measurements (three are those of functionals that match molecular beams, one of them RPBE), the mean absolute error was 0.41 eV (46% of the mean size) in rev-vdW-DF2, 0.50 (55%) in r²SCAN+rVV10, 0.35 (39%) in optB88-vdW and 0.16 (18%) in RPBE. On average rev-vdW-DF2 put the 7 from the gas 0.56 eV (77%) too low, the 5 splittings on the surface 0.29 eV (31%) too low and the 3 recombinations 0.28 eV (22%) too high. In rev-vdW-DF2, 29 differences between them of over 0.2 eV (0.87 on average) were 58% off, and 86% had the right sign. So rev-vdW-DF2 missed our pass mark (0.2 eV and 25%, with differences under 50% off and 85% right in sign). RPBE met it. Trends between faces are barely tested. No measured case had a halogen, a precursor or a large ligand, or was on Mo or a silicide.", "That check is of clean faces. Among spectators only two values were checked, water's binding among O on Ru and CO's barrier to burning among O on Rh (with 0.44 of a layer, against the measured 0.5), and the mean absolute error was 0.18 eV (20% of the mean size) in rev-vdW-DF2, 0.33 (37%) in r²SCAN+rVV10, 0.18 (21%) in optB88-vdW and 0.27 (30%) in RPBE. These are too few for a pass.", "A lower arrangement may exist. A fragment that is no step's reactant has seldom had such a start.", "Of 161 random states and tops on covered faces, a search twice as long from another seed found one lower by over 0.1 eV for 29 (18%), by 1.12 eV at most, and only a higher one for 25. It found one for 1 of the 2 that had none.", "In 14 random cases with no spin in the narrower cells, VASP's r²SCAN+rVV10 gave the saddles' heights over their two ends within 0.008 eV of this program's on average (1.0% of their mean size), and 0.04 eV at worst."], "outcome": "The top is a saddle that was converged on DFT's forces, with a negative curvature along its mode. DFT relaxations from its two sides gave the structures before and after it. Those could stop at 0.05 eV/Å, so either may be a shelf and no true minimum.", "top_above_the_reactants_eV": {"covered": {"r²SCAN+rVV10": 2.23, "optB88-vdW": 0.84, "RPBE": 2.22}, "clean": {"rev-vdW-DF2": 0.33, "r²SCAN+rVV10": 0.27, "optB88-vdW": 0.37, "RPBE": 0.25}}, "top_above_the_free_molecule_eV": {"covered": {"r²SCAN+rVV10": 1.87, "optB88-vdW": 0.4, "RPBE": 2.38, "signs": "agree"}, "clean": {"rev-vdW-DF2": -0.2, "r²SCAN+rVV10": -0.27, "optB88-vdW": -0.26, "RPBE": 0.49}}, "top_above_the_products_eV": {"covered": {"r²SCAN+rVV10": 3.27, "optB88-vdW": 1.4, "RPBE": 1.07}, "clean": {"rev-vdW-DF2": 1.51, "r²SCAN+rVV10": 1.68, "optB88-vdW": 1.37, "RPBE": 1.18}}, "reaction_energy_eV": {"covered": {"r²SCAN+rVV10": -1.04, "optB88-vdW": -0.56, "signs": "differ, but only by RPBE's"}, "clean": {"rev-vdW-DF2": -1.18, "r²SCAN+rVV10": -1.42, "optB88-vdW": -1.0, "RPBE": -0.93}}, "rise_of_the_top_from_the_clean_face_eV": {"r²SCAN+rVV10": 2.13, "optB88-vdW": 0.66, "RPBE": 1.9, "signs": "agree"}, "rates": {"about": "By transition-state theory, at kT/h over the highest in free energy of the top and the two sides, with no tunnelling, diffusion or count of equivalent paths. Where two fragments meet, a constant is per site, and is to be multiplied by both coverages. The adsorbate's atoms vibrate harmonically on a rigid slab, with imaginary modes and those under 50 cm⁻¹ raised to that, which understates the entropy of what is loosely bound. They leave out the layer's own vibrations and the entropy of its arrangements.", "°C": [200, 300, 400], "forward": {"rev-vdW-DF2_zero_point_change_to_the_top_eV": -0.08, "rev-vdW-DF2_prefactor_over_the_top_at_300_°C_per_s": "1.6e+12", "log10_rate_constant_per_s": {"rev-vdW-DF2": [-0.4, 1.9, 3.5], "r²SCAN+rVV10": [-10.7, -6.7, -3.8], "optB88-vdW": [4.1, 5.6, 6.6], "RPBE": [-10.6, -6.6, -3.8], "range": [14.8, 12.3, 10.4], "range_without_RPBE": [14.8, 12.3, 10.4]}}, "backward": {"rev-vdW-DF2_zero_point_change_to_the_top_eV": -0.05, "rev-vdW-DF2_prefactor_over_the_top_at_300_°C_per_s": "1.2e+13", "log10_rate_constant_per_s": {"rev-vdW-DF2": [-7.6, -4.0, -1.4], "r²SCAN+rVV10": [-21.3, -15.2, -11.0], "optB88-vdW": [-1.3, 1.2, 3.0], "RPBE": [2.1, 4.1, 5.4], "range": [23.4, 19.3, 16.4], "range_without_RPBE": [20.0, 16.4, 14.0]}}, "from_the_gas": {"about": "Of an ideal gas that is trapped at every collision, and then either leaves or takes this step, on 15 sites a nm². It assumes a free way to where the path begins, which may be a ready hole in the layer, so the real chance may be orders of magnitude lower.", "collisions_per_site_and_s_at_10_Pa": [4800.0, 4400.0, 4000.0], "log10_chance_per_collision_if_the_way_in_is_free": {"rev-vdW-DF2": [-14.1, -12.3, -11.0], "r²SCAN+rVV10": [-24.0, -20.4, -17.9], "optB88-vdW": [-8.3, -7.5, -6.9], "RPBE": [-29.5, -24.9, -21.7], "range": [21.2, 17.4, 14.8], "range_without_RPBE": [15.7, 12.9, 11.0]}}}, "in_rev-vdW-DF2": {"apart": {"SiH2I2*": "it lies clear of the slab", "H*": "H to 1 Co", "SiHI2*": "Si to 1 Co and 2 Si"}, "along_the_path": {"before": {"eV_against_the_top_on_the_structures_mesh": -0.29, "parting_Si2–H3_Å": 1.48, "bonded": "I to 1 Si"}, "top": {"eV_against_the_top_on_the_structures_mesh": 0.0, "parting_Si2–H3_Å": 1.62, "bonded": "I to 1 Si"}, "after": {"eV_against_the_top_on_the_structures_mesh": -0.14, "parting_Si2–H3_Å": 2.1, "bonded": "H to 1 Si; I to 1 Si"}}, "at_the_top": {"bonds_to_the_slab_Å": {"I5–Si(s)": [2.82]}, "own_bonds_Å": {"I1–Si2": 2.65, "Si2–H3": 1.62, "Si2–H4": 1.49, "Si2–I5": 2.53}, "bader_charge_e": -0.27, "bader_charges_e": {"I1": -0.46, "Si2": 1.6, "H3": -0.47, "H4": -0.64, "I5": -0.29}, "work_function_eV": {"the_layer_alone": 2.62, "with_it": 3.48}, "wavenumbers_cm-1": "239i 21 45 53 66 70 84 175 265 331 551 630 774 1388 2216", "to_the_nearest_spectators_Å": ["H3–H(l) 2.23", "I1–H(l) 2.88", "I1–H(l) 2.97"], "structure_Å": "I1 0.00 0.00 5.70; Si2 -0.01 -0.14 3.05; H3 -0.42 0.68 1.73; H4 -0.88 -1.35 2.93; I5 2.30 -1.07 2.57; Si(s) 2.31 -1.43 -0.22; H(l) -1.66 2.45 2.29; H(l) -2.73 -0.27 4.81; H(l) 1.55 2.08 4.26"}}, "notes": ["Some of the clean face's values are from a cell of another width.", "On the clean face, the saddle's mode hardly changes the reacting Si–H distance, so it's mainly another motion, such as a turn, a slide or an approach to the slab.", "In RPBE the reactant lies above the free molecule at this structure, so barriers and rates from that state mean little there."], "doubts": ["Some of these results are doubtful; see the notes after them."], "notes_on_the_results": {"doubts": ["SiH2I2*, with the layer, moves an atom of the slab by about 0.92 Å, so it doesn't simply lie on the face as that was cut.", "H*, with the layer, moves an atom of the slab by about 1.4 Å, so it doesn't simply lie on the face as that was cut.", "SiHI2* has a pose 0.29 eV lower in rev-vdW-DF2 that counts as broken, though its Si–I distance is only 3.29 Å, so its energy depends on where a bond is taken to end.", "In rev-vdW-DF2 1 of 4 starts of SiHI2* didn't stay as they were. The lowest of those became SiHI* + I*, 0.29 eV below the given state, which may be short-lived.", "In rev-vdW-DF2 2 of 6 starts of SiHI2* on the clean face didn't stay as they were. The lowest of those became SiHI* + I*, 0.36 eV below the given state, which may be short-lived.", "The top, with the layer, moves an atom of the slab by about 0.84 Å, so it doesn't simply lie on the face as that was cut."]}, "run_times": ["a search for a fragment's layers with the learned potential PET-MAD (270 atoms): 12,859 s on 16 vCPUs (AMD EPYC).", "anneals by molecular dynamics, and relaxations with a learned potential, and not DFT (214 atoms): 112 s on one shared H100.", "relaxations with a learned potential, and not DFT (214 atoms): 5 s on one shared H100.", "rev-vdW-DF2 relaxation of a slab in our DFT code, 5 runs (214 atoms): 685 to 832 s each on 16 vCPUs (AMD EPYC).", "rev-vdW-DF2 single point on a slab in our DFT code, with a search for lower electronic states, 2 runs (214 to 219 atoms): 589 to 838 s each on 32 vCPUs (AMD EPYC).", "a search for a fragment's poses with the learned potential PET-MAD (149 atoms): 952 s on 16 vCPUs (AMD EPYC).", "a search for a step's saddles with the learned potential PET-MAD, 2 runs (149 to 219 atoms): 3,096 to 6,850 s each on 16 vCPUs (AMD EPYC, Intel Xeon).", "a search for a fragment's poses among spectators with the learned potential PET-MAD (219 atoms): 1,655 s on 16 vCPUs (AMD EPYC).", "rev-vdW-DF2 search for a saddle and its ends in our DFT code, with the learned potential PET-MAD choosing the steps (219 atoms): 2,590 s on 16 vCPUs (Intel Xeon).", "r²SCAN+rVV10 single point on a slab in our DFT code, with a search for lower electronic states, 2 runs (214 to 219 atoms): 223 to 324 s each on 32 vCPUs (AMD EPYC).", "optB88-vdW single point on a slab in our DFT code, with a search for lower electronic states, 2 runs (214 to 219 atoms): 90 to 134 s each on 32 vCPUs (AMD EPYC).", "RPBE single point on a slab in our DFT code, with a search for lower electronic states, 2 runs (214 to 219 atoms): 63 to 109 s each on 32 vCPUs (AMD EPYC).", "rev-vdW-DF2 single point on a slab in our DFT code, with a search for lower electronic states (214 atoms): 65 s on 16 vCPUs (AMD EPYC).", "rev-vdW-DF2 force constants of an adsorbate by finite differences in our DFT code (219 atoms): 1,063 s on 16 vCPUs (AMD EPYC)."]}